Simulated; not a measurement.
{"formula": "ZnTi2(PO4)3", "space_group": "R-3c", "property": "magnetic ground state among collinear orders", "method": {"name": "r²SCAN+U (U = 1.4 eV on Ti)", "program": "dft", "known_error": "On oxides and halides with a U in our tests, it told rightly whether a magnet has a net moment or is an antiferromagnet in 158 of 184, missed measured ordered moments by 0.3 μB on average, and gave an order to 10 of 11 that really have none. Its competing phases and elements may have used one too. Put on one zero, their energies agreed within 0.13 meV per atom in nine of ten, but about one magnetic run in fifty ended in another state."}, "notes": ["The moments are spins alone, and a site's is that within a sphere whose radius is about 0.4 of its atom's shortest bond.", "A U can give moments to a compound with one d electron that really has none, as it does the metal SrVO₃, and VO₂, whose ions really pair."], "caution": "Some of these results are doubtful; see the notes after them.", "structure": {"cell": {"a": 8.599, "c": 20.546}, "sites": [["Zn", "6b", 0, 0, 0], ["Ti", "12c", 0, 0, 0.144], ["P", "18e", 0.2959, 0, 0.25], ["O", "36f", 0.0079, 0.1982, 0.3107], ["O", "36f", 0.0167, 0.1826, 0.9246]], "relaxed_in": "r²SCAN+U (U = 1.4 eV on Ti)", "starting_structure": "a calculated one from the Materials Project"}, "values": {"magnetic_order": "ferromagnetic", "kind_of_order_is_decided_in_this_method": false, "net_moment_μB_per_formula_unit": 1.0, "magnetisation_T": 0.053, "site_moments_μB": {"Ti": 0.38}, "list_of_orders": [{"order": "parallel spins", "energy_meV_per_magnetic_atom": 0}, {"order": "spins opposed in none of the Ti–Ti pairs at 4.36 Å and 2/3 at 5.05 Å", "energy_meV_per_magnetic_atom": 0.4}, {"order": "spins opposed in none of the Ti–Ti pairs at 4.36 Å and all at 5.05 Å", "energy_meV_per_magnetic_atom": 0.4}, {"order": "spins opposed in none of the Ti–Ti pairs at 4.36 Å and 1/3 at 5.05 Å", "energy_meV_per_magnetic_atom": 0.4}, {"order": "spins opposed in all of the Ti–Ti pairs at 4.36 Å and none at 5.05 Å", "energy_meV_per_magnetic_atom": 75}]}, "ground_state": {"method": "r²SCAN+U", "program": "dft", "energy_above_hull_meV_per_atom": 17}, "notes_on_the_results": {"notes": ["By their coarse meshes of k-points, the list's energies can be several meV off.", "The magnetic order is undecided, since the lowest states are too close to rank with confidence. One of them has opposed spins and no net moment, and the values are for another.", "This is the lowest state found from 14 collinear starts. The list's distances and energies, per Ti, are from rougher runs with fewer k-points, on the structure relaxed from parallel spins. The gap depends on the order: in r²SCAN+U and on the same k-points, another state, with opposed spins and no net moment, has a gap that is 0.05 eV wider. The list leaves out further states, from +0.5 up.", "The electrons with a U may settle in several states, and this is the lowest that a search found in this cell."]}}